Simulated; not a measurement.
{"formula": "BaZn(BO3)F", "space_group": "P-6", "property": "core-level binding energy in X-ray photoemission", "of": {"line": "Zn 2p3/2"}, "method": {"name": "HSE06 without the valence electrons' spin–orbit coupling, with a core electron taken out of one atom in a supercell of 42 atoms, and the valence electrons relaxed (ΔSCF)", "program": "dft", "known_error": "In our tests without moments, this calculation in HSE06 put 15 measured lines of elements past Ti too low by 0.4 to 2.8 eV, so only differences between one element's crystals should be set against measurements."}, "notes": ["The hole leaves the supercell charged. The DFT code adds 0.85 eV for its periodic images, with the electrons' permittivity of 2.8 to 3.0 that it gives in r²SCAN.", "Counted from the valence band's top, an energy tells as much of that top as of the atom's charge, and a spectrum that is counted from the Fermi level would lie higher.", "The energies are the calculation's own, with no measured line to set their scale. In the supercell, the DFT code's search for a lower state of the electrons was off. Satellites, vibrations and surfaces are left out.", "The remaining notes are on the crystal's structure and ground state.", "The gap in r²SCAN is typically 20 to 30% too narrow, by our tests."], "structure": {"cell": {"a": 5.062, "c": 4.294}, "sites": [["Ba", "1a", 0, 0, 0], ["Zn", "1d", "1/3", "2/3", 0.5], ["B", "1f", "2/3", "1/3", 0.5], ["O", "3k", 0.3837, 0.074, 0.5], ["F", "1c", "1/3", "2/3", 0]], "relaxed_in": "r²SCAN", "starting_structure": "a measured one from the Crystallography Open Database"}, "values": {"binding_energy_from_the_valence_band_top_eV": 1016.52, "counted_from": "the valence band's top"}, "ground_state": {"method": "r²SCAN", "program": "dft", "energy_above_hull_meV_per_atom": 8, "magnetic_order": "none"}, "notes_on_the_results": {"notes": ["The same calculation in plain r²SCAN gives 1022.64 eV. Part of that difference is the core's own, and alike in all of the element's crystals."]}, "run_times": {"this_property": ["HSE06 single point (7 atoms, 48 k-points): 8 s on 16 vCPUs (AMD EPYC).", "r²SCAN DFPT permittivity and Born charges with their ground state (7 atoms, 150 k-points, further k-points of its own for the field's response): 13 s on 4 vCPUs (AMD EPYC).", "pydefect, image-charge correction: 2 s on 4 vCPUs (Intel Xeon).", "HSE06 ΔSCF core-level binding energy from a ground state and a spin-polarised core-hole run (42 atoms, 2×2×2 k-mesh): 5.0 min on 16 vCPUs (AMD EPYC).", "r²SCAN single point (7 atoms, 48 k-points): 5 s on 4 vCPUs (AMD EPYC).", "r²SCAN ΔSCF core-level binding energy from a ground state and a spin-polarised core-hole run (42 atoms, 2×2×2 k-mesh): 28 s on 16 vCPUs (AMD EPYC).", "Together these used 91 vCPU-minutes."]}}